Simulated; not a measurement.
{"formula": "BiInAl2S6", "space_group": "C2/c", "property": "Seebeck coefficient against doping and temperature", "of": {"carriers": "holes"}, "method": {"name": "Boltzmann equation at a constant relaxation time, on HSE06's bands with spin–orbit coupling, as our own script fitted them to its levels and r²SCAN's", "program": "The DFT code and BoltzTraP2 26.3.1", "known_error": "In our only tests with gaps over 1 eV in r²SCAN, on three oxides and TiCoSb, whose gaps reach 2.2 eV, it fell short of all 14 measured coefficients, typically by a third."}, "notes": ["BoltzTraP2 interpolated the bands from 224 k-points that symmetry leaves distinct, and misses further points near the edges by about 1 meV.", "Each mass is that of one parabolic band with as many holes and the same conductivity or Seebeck coefficient.", "The values without an axis are for grains of all orientations side by side. In so low a symmetry the axes are the conductivity's principal ones, which are found anew at each doping and temperature.", "While one sign of carrier conducts, the coefficient depends on how the relaxation time changes with energy, and not on its length. The second set of values has scattering in proportion to the density of states, which in doped crystals missed measurements by more, nearly always falling short, and sometimes had the wrong sign.", "The highest power factor is sought among the dopings of 10¹⁷ to 10²¹ per cm³ that give the coefficient the carriers' own sign, and leave the Fermi level within 0.5 eV of the gap.", "Doping only moves the Fermi level in the static crystal's bands, which is crude at 10²¹ per cm³. Phonon drag and polarons are left out, and whether the crystal can be so doped or so heated isn't calculated."], "caution": "The crystal's structure or ground state is in some doubt; see the notes after the results.", "structure": {"cell": {"a": 12.234, "b": 11.726, "c": 6.556, "beta": 101.14}, "sites": [["Bi", "4e", 0, 0.1017, 0.25], ["In", "4e", 0, 0.7136, 0.25], ["Al", "8f", 0.1892, 0.4137, 0.2978], ["S", "8f", 0.1226, 0.1018, 0.6537], ["S", "8f", 0.1267, 0.2598, 0.1056], ["S", "8f", 0.1386, 0.4256, 0.6134]], "relaxed_in": "r²SCAN", "starting_structure": "a calculated one from the Alexandria database"}, "values": {"net_doping_per_cm3": [1e+18, 1e+19, 1e+20, 1e+21], "seebeck_coefficient_microvolt_per_K": {"300 K": [510, 314, 137, 31], "600 K": [603, 405, 215, 62], "900 K": [656, 458, 264, 93]}, "seebeck_coefficient_with_scattering_by_density_of_states_microvolt_per_K": {"300 K": [456, 261, 90, 1], "600 K": [542, 344, 155, 8], "900 K": [593, 395, 201, 31]}, "seebeck_coefficient_by_axis_microvolt_per_K": {"best conducting": {"300 K": [505, 309, 133, 28], "600 K": [597, 399, 209, 57], "900 K": [649, 451, 257, 85]}, "second": {"300 K": [510, 313, 135, 31], "600 K": [603, 406, 216, 63], "900 K": [661, 463, 269, 103]}, "third": {"300 K": [520, 324, 147, 39], "600 K": [615, 417, 226, 71], "900 K": [666, 468, 272, 97]}}, "conductivity_over_relaxation_time_1e18_per_ohm_m_s": {"300 K": [0.026, 0.26, 2.4, 16], "600 K": [0.022, 0.22, 2.1, 14], "900 K": [0.018, 0.18, 1.7, 12]}, "conductivity_over_relaxation_time_by_axis_1e18_per_ohm_m_s": {"best conducting": {"300 K": [0.042, 0.41, 3.8, 23], "600 K": [0.034, 0.34, 3.2, 20], "900 K": [0.027, 0.27, 2.6, 17]}, "second": {"300 K": [0.019, 0.19, 1.8, 13], "600 K": [0.017, 0.17, 1.6, 11], "900 K": [0.014, 0.14, 1.3, 9.5]}, "third": {"300 K": [0.016, 0.16, 1.6, 12], "600 K": [0.016, 0.16, 1.5, 11], "900 K": [0.013, 0.13, 1.3, 9.5]}}, "fermi_level_below_the_valence_band_top_eV": {"300 K": [-0.09, -0.03, 0.06, 0.25], "600 K": [-0.24, -0.12, 0.02, 0.23], "900 K": [-0.42, -0.24, -0.05, 0.2]}, "conductivity_mass_in_electron_masses": {"300 K": [1.1, 1.1, 1.2, 1.7], "600 K": [1.3, 1.3, 1.3, 2.0], "900 K": [1.6, 1.6, 1.6, 2.3]}, "seebeck_mass_in_electron_masses": {"300 K": [1.1, 1.1, 1.2, 1.0], "600 K": [1.2, 1.2, 1.2, 1.1], "900 K": [1.2, 1.2, 1.2, 1.1]}, "highest_power_factor_over_relaxation_time_1e10_W_per_m_K2_s": {"300 K": 4.5, "600 K": 11, "900 K": 15}, "doping_at_that_power_factor_per_cm3": {"300 K": 1e+20, "600 K": 2e+20, "900 K": 3e+20}, "seebeck_coefficient_at_that_power_factor_microvolt_per_K": {"300 K": 137, "600 K": 158, "900 K": 173}, "gap_of_these_bands_eV": 2.1}, "ground_state": {"method": "r²SCAN", "program": "dft", "energy_above_hull_meV_per_atom": 35, "magnetic_order": "none"}, "notes_on_the_results": {"notes": ["The bands are r²SCAN's, corrected by a fit to HSE06's own levels at 35 k-points. Near the edges the fit misses a point that is left out of it by about 5 meV, on average.", "The bands have a gap of 2.10 eV, against a gap of 1.68 eV in r²SCAN with spin–orbit coupling.", "Within 0.3 eV of their top, the valence bands have maxima at the zone-boundary point k = (1, 0, 0) (one valley). Here k is in the reciprocal axes of the conventional cell. Valleys with a barrier of under 15 meV between them count as one.", "The remaining notes are on the crystal's structure and ground state.", "Spin–orbit coupling narrows the gap in r²SCAN little, if at all. In our tests on such compounds of Pb, Bi or Po, that gap was typically 20 to 30% narrower than HSE06's, which may itself be too wide."]}, "run_times": {"this_property": ["r²SCAN+SOC single point with band energies, 7 runs (20 atoms, 24 k-points): from 13 s (bands at 11 k-points) to 2.4 min (bands at 84 k-points) on 16 vCPUs, summing to 6.0 min.", "Gaussian-process model of a hybrid's correction to the bands, 3 runs: 1 to 2 s each on 4 vCPUs (AMD EPYC), summing to 5 s.", "HSE06+SOC single point with band energies, 2 runs (20 atoms, 8 k-points, light settings): 2.6 min (bands at 12 k-points) and 4.9 min (bands at 18 k-points) on 32 vCPUs (Intel Xeon).", "BoltzTraP2, band interpolation and Boltzmann transport (20 atoms, 10 bands, 224 irreducible k-points): 4 s on 4 vCPUs (AMD EPYC).", "BoltzTraP2, band interpolation and search for valleys (20 atoms, 10 bands, 224 irreducible k-points): 3 s on 4 vCPUs (AMD EPYC).", "Together these used 5.6 vCPU-hours."]}}